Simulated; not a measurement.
{"formula": "ZrSiSe", "space_group": "P4/nmm", "property": "Seebeck coefficient against doping and temperature", "of": {"carriers": "holes"}, "method": {"name": "Boltzmann equation at a constant relaxation time, on HSE06's bands with spin–orbit coupling, as our own script fitted them to its levels and r²SCAN's", "program": "The DFT code and BoltzTraP2 26.3.1", "known_error": "In our tests on five undoped semimetals at 300 K, it had the wrong sign in two, and missed the measured coefficients by 8 to 79 μV/K, while it gave another, Fe₂VAl, a false gap of about 1 eV. In later tests with the DFT code on ScAs and WSi₂, whose bands overlap by over 1 eV, it had the right signs, and missed their small coefficients by up to 7 μV/K. Our only test on a doped crystal whose bands overlap by over 0.1 eV in r²SCAN was Cu₃SbSe₄, which is really a semiconductor, and there it missed measured coefficients by up to 370 μV/K."}, "notes": ["BoltzTraP2 interpolated the bands from 665 k-points that symmetry leaves distinct, and misses further points near the edges by about 11 meV.", "Each mass is that of one parabolic band with as many holes and the same conductivity or Seebeck coefficient. Those are of the holes alone, and count the undoped crystal's own among them.", "The values without an axis are for grains of all orientations side by side.", "While one sign of carrier conducts, the coefficient depends on how the relaxation time changes with energy, and not on its length. The second set of values has scattering in proportion to the density of states, which in doped crystals missed measurements by more, nearly always falling short, and sometimes had the wrong sign. Among undoped semimetals it had the measured sign in CoSi, NbP, NbAs, TaAs and ScAs, but on r²SCAN's bands not in Fe₂VAl.", "Doping only moves the Fermi level in the static crystal's bands, which is crude at 10²¹ per cm³. Phonon drag and polarons are left out, and whether the crystal can be so doped or so heated isn't calculated."], "caution": "Some of these results are doubtful; see the notes after them.", "values": {"net_doping_per_cm3": [1e+18, 1e+19, 1e+20, 1e+21], "seebeck_coefficient_microvolt_per_K": {"300 K": [13, 16, 38, 32], "600 K": [14, 16, 36, 56], "900 K": [15, 17, 29, 65]}, "seebeck_coefficient_with_scattering_by_density_of_states_microvolt_per_K": {"300 K": [17, 17, 22, 10], "600 K": [18, 19, 22, 22], "900 K": [21, 22, 24, 33]}, "seebeck_coefficient_by_axis_microvolt_per_K": {"a": {"300 K": [21, 24, 46, 31], "600 K": [21, 24, 44, 57], "900 K": [22, 23, 36, 68]}, "c": {"300 K": [-34, -33, -26, 36], "600 K": [-45, -44, -34, 44], "900 K": [-44, -43, -36, 31]}}, "conductivity_over_relaxation_time_1e18_per_ohm_m_s": {"300 K": [70, 71, 78, 230], "600 K": [99, 99, 100, 220], "900 K": [130, 130, 130, 210]}, "conductivity_over_relaxation_time_by_axis_1e18_per_ohm_m_s": {"a": {"300 K": [91, 92, 100, 330], "600 K": [130, 130, 140, 310], "900 K": [180, 180, 180, 300]}, "c": {"300 K": [29, 29, 26, 38], "600 K": [33, 33, 31, 38], "900 K": [38, 38, 37, 39]}}, "undoped_seebeck_coefficient_microvolt_per_K": {"300 K": 13, "600 K": 14, "900 K": 15}, "undoped_seebeck_coefficient_with_scattering_by_density_of_states_microvolt_per_K": {"300 K": 16, "600 K": 18, "900 K": 21}, "undoped_seebeck_coefficient_by_axis_microvolt_per_K": {"a": {"300 K": 21, "600 K": 21, "900 K": 22}, "c": {"300 K": -34, "600 K": -45, "900 K": -44}}, "undoped_conductivity_over_relaxation_time_1e18_per_ohm_m_s": {"300 K": 70, "600 K": 99, "900 K": 130}, "undoped_conductivity_over_relaxation_time_by_axis_1e18_per_ohm_m_s": {"a": {"300 K": 91, "600 K": 130, "900 K": 180}, "c": {"300 K": 29, "600 K": 33, "900 K": 38}}, "undoped_carriers_of_each_sign_per_cm3": {"300 K": 9.8e+19, "600 K": 1.7e+20, "900 K": 2.8e+20}, "fermi_level_below_the_valence_band_top_eV": {"300 K": [0.11, 0.11, 0.14, 0.31], "600 K": [0.11, 0.11, 0.13, 0.3], "900 K": [0.11, 0.12, 0.13, 0.29]}, "conductivity_mass_in_electron_masses": {"300 K": [0.064, 0.064, 0.07, 0.12], "600 K": [0.083, 0.084, 0.087, 0.13], "900 K": [0.11, 0.11, 0.11, 0.14]}, "seebeck_mass_in_electron_masses": {"300 K": [0.81, 0.82, 0.88, 1.1], "600 K": [0.96, 0.96, 0.99, 1.0], "900 K": [1.0, 1.0, 1.0, 1.0]}, "highest_power_factor_over_relaxation_time_1e10_W_per_m_K2_s": {"300 K": 35, "600 K": 77, "900 K": 92}, "doping_at_that_power_factor_per_cm3": {"300 K": 5e+20, "600 K": 7e+20, "900 K": 1e+21}, "seebeck_coefficient_at_that_power_factor_microvolt_per_K": {"300 K": 49, "600 K": 65, "900 K": 65}, "overlap_of_these_bands_eV": 0.23}, "structure": {"origin_choice": 2, "cell": {"a": 3.604, "c": 8.681}, "sites": [["Zr", "2c", 0.25, 0.25, 0.2485], ["Si", "2a", 0.75, 0.25, 0], ["Se", "2c", 0.25, 0.25, 0.6301]], "relaxed_in": "r²SCAN", "starting_structure": "a measured one from the Crystallography Open Database"}, "ground_state": {"method": "r²SCAN", "program": "dft", "energy_above_hull_meV_per_atom": 0, "magnetic_order": "none"}, "notes_on_the_results": {"notes": ["The bands are r²SCAN's, corrected by a fit to HSE06's own levels at 71 k-points. Near the edges the fit misses a point that is left out of it by about 7 meV, on average.", "The bands have an overlap of 0.23 eV, against an overlap of 0.21 eV in r²SCAN with spin–orbit coupling. A narrow gap or an overlap can change much with the method, and these results with it.", "Within 0.3 eV of their top, the valence bands have maxima at a point near k = (0.42, 0, 0.5) (4 valleys), at a point near k = (0.19, 0.19, 0.02) (4 valleys, 0.02 eV lower), at a point near k = (0.19, 0.19, 0.12) (8 valleys, 0.04 eV lower) and at a point near k = (0.35, 0.07, 0) (8 valleys, 0.16 eV lower). Here k is in the reciprocal axes of the conventional cell. Valleys with a barrier of under 15 meV between them count as one.", "If the real crystal has a gap, even HSE06 may leave it too narrow or closed, since the structure was relaxed without one, which can move the bonds that set it.", "The undoped crystal's own electrons and holes change the coefficient by 10 μV/K or more up to 10²⁰ per cm³ at 300 K, up to 10²⁰ at 600 K and up to 10²¹ at 900 K, and the second set's often at heavier doping and lower temperature too. Those values hang on the overlap, and on giving electrons and holes the same relaxation time.", "The undoped values hang on the overlap, and the coefficient above all on the assumption that electrons and holes have the same relaxation time.", "The highest power factor is sought among the dopings of 10¹⁷ to 10²¹ per cm³ that give the coefficient the carriers' own sign, and leave the Fermi level within 0.5 eV of the overlap. At 900 K it is still rising at one of those limits. At 300, 600 and 900 K its coefficient is under 100 μV/K in size, so the carriers' own conduction of heat would leave a poor thermoelectric."]}, "run_times": {"this_property": ["r²SCAN+SOC single point with band energies, 9 runs (6 atoms, 432 k-points): from 7 s (bands at 15 k-points) to 19 s (bands at 114 k-points) on 16 vCPUs (AMD EPYC), summing to 2.0 min.", "Gaussian-process model of a hybrid's correction to the bands, 4 runs: 2 s each on 4 vCPUs (AMD EPYC), summing to 8 s.", "HSE06+SOC single point with band energies, 3 runs (6 atoms, 64 k-points, light settings): from 61 s to 69 s (both of those: bands at 17 k-points) on 16 vCPUs (AMD EPYC), summing to 3.2 min.", "BoltzTraP2, band interpolation and Boltzmann transport (6 atoms, 5 bands, 665 irreducible k-points): 22 s on 4 vCPUs (AMD EPYC).", "BoltzTraP2, band interpolation and search for valleys (6 atoms, 5 bands, 665 irreducible k-points): 20 s on 4 vCPUs (AMD EPYC).", "Together these used 88 vCPU-minutes."]}}